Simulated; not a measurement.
{"formula": "ScNpZrO6", "space_group": "P4_2nm", "property": "band gap", "method": {"name": "HSE06, without phonons or spin–orbit coupling", "program": "dft", "known_error": "We have no test on such magnets, and in our tests on four magnetic dioxides of actinides HSE06 missed the measured gap by 0.3 eV on average."}, "notes": ["The least direct gap is taken within one spin.", "HSE06's band edges were sought on its k-mesh, at points where the ground state's bands lie at or near their edges, and where its own levels pointed to a narrower gap. So a place that symmetry doesn't fix is usually taken from those bands, and is only rough.", "Spin–orbit coupling, which is left out, splits a partly filled f shell, and may change this gap markedly.", "Coordinates of k are in the reciprocal axes of the conventional cell.", "The remaining notes are on the crystal's structure and ground state.", "A partly filled 5f shell has several states in r²SCAN, and a calculation can end in one that is up to 0.1 eV per atom above the lowest, with another gap and another ranking of the magnetic orders.", "The ground state's moments on neptunium are the spins alone, without the orbital moments that spin–orbit coupling brings. The real moments on neptunium, and their order, may be quite different, or they may vanish.", "r²SCAN puts the filled 5f levels of neptunium too high and the empty ones too low, so the real gap may be much wider than r²SCAN's, as it was by 1.5 to 2 eV in our tests of three dioxides.", "r²SCAN can choose the wrong magnetic order, or give one to a crystal that really has none."], "caution": "The crystal's structure or ground state is in some doubt; see the notes after the results.", "structure": {"cell": {"a": 4.922, "c": 9.864}, "sites": [["Sc", "2a", 0, 0, 0], ["Np", "2a", 0, 0, 0.3358], ["Zr", "2a", 0, 0, 0.6732], ["O", "4c", 0.1873, 0.1873, 0.8351], ["O", "4c", 0.1909, 0.1909, 0.5041], ["O", "4c", 0.1934, 0.1934, 0.1687]], "relaxed_in": "r²SCAN", "starting_structure": "a calculated one from the Alexandria database"}, "values": {"band_gap_eV": 3.16, "gap_type": "indirect", "valence_top_at": "near k = (0.24, 0.24, 0.04)", "conduction_bottom_at": "Γ", "least_direct_gap_eV": 3.23, "least_direct_gap_at": "near k = (0.2, 0.2, 0)", "band_gap_with_spin_orbit_eV": null}, "ground_state": {"method": "r²SCAN", "program": "dft", "energy_above_hull_meV_per_atom": 55, "band_gap_eV": 1.02, "band_gap_with_spin_orbit_eV": 0.84, "magnetic_order": "ferromagnetic", "kind_of_order_is_decided_in_this_method": false}, "notes_on_the_results": {"notes": ["Both edges belong to the majority spin.", "HSE06 with spin–orbit coupling isn't set up here for magnets. The change that the coupling makes in r²SCAN would leave a gap of 2.99 eV, but what it does to this partly filled shell there needn't hold in HSE06.", "The remaining notes are on the crystal's structure and ground state.", "The magnetic order is undecided, since the lowest states are too close to rank with confidence.", "The gap depends on the order: in r²SCAN and on the same k-points, another state, with opposed spins and no net moment, has a gap that is 0.09 eV wider.", "A run with spin–orbit coupling can settle in several states, so it was started both afresh and from the saved density of a run without the coupling. The start from the density gives the values with the coupling, since it ended 47 meV per Np atom below the fresh start, which had a gap of 0.66 eV. These starts can't rule out a still lower state. Each run that read the density was on the DFT code, and its time includes a repeat of the run that saved it."]}, "run_times": {"this_property": ["HSE06 single point with band energies, 2 runs (18 atoms, 75 k-points, bands at 7 k-points, spin-polarised): 9.8 to 17 min each on 16 vCPUs (Intel Xeon).", "PBEsol+U single point, 2 runs (18 atoms, 18 k-points, spin-polarised): 35 to 37 s each on 4 vCPUs (Intel Xeon).", "PBEsol+U search for the lowest filling of the orbitals (18 atoms, 18 k-points, spin-polarised, light settings): 5.6 min on 4 vCPUs (Intel Xeon).", "Together these used 7.6 vCPU-hours."]}}